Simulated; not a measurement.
{"formula": "TlBa3IrO6", "space_group": "R-3c", "property": "relaxed structure and formation energy", "method": {"name": "r²SCAN", "program": "dft", "known_error": "On oxides and halides in our tests, it missed measured formation enthalpies by 0.07 eV per atom and volumes by 1% on average. Its competing phases and elements may have used any of our builds. Put on one zero, their energies agreed within 0.13 meV per atom in nine of ten, but about one magnetic run in fifty ended in another state."}, "notes": ["A learned potential took the relaxation's first steps, and DFT finished it. No distortion of lower symmetry was looked for, except any that an order of spins or orbitals brings, so the crystal may be unstable against one.", "The values with spin–orbit coupling rest on a further run, with no atom moved. All the others leave it out.", "The hull is built from a list of measured and predicted phases of these elements, in the same method. Most of those were relaxed by a learned potential and then loosely by DFT, which in a few left the potential's cell as it was.", "In our tests the cohesive energies of 22 transition metals missed by 0.4 eV per atom on average, and a compound carries its elements' errors in proportion.", "Without spin–orbit coupling, which lowers free atoms of Tl, Pb, Bi and Po, the cohesive energy is too high.", "Our list of phases has no other structure of this formula, so none was compared."], "caution": "Some of these results are doubtful; see the notes after them.", "structure": {"cell": {"a": 10.06, "c": 12.36}, "sites": [["Tl", "6a", 0, 0, 0.25], ["Ba", "18e", 0.3624, 0, 0.25], ["Ir", "6b", 0, 0, 0], ["O", "36f", 0.0148, 0.1649, 0.3937]], "relaxed_in": "r²SCAN", "before_relaxation": {"source": "a guess, made by putting other elements into another crystal's structure, and relaxing or resizing it with learned potentials", "space_group": "R-3c", "cell": {"a": 10.082, "c": 12.368}, "sites": [["Tl", "6a", 0, 0, 0.25], ["Ba", "18e", 0.3619, 0, 0.25], ["Ir", "6b", 0, 0, 0], ["O", "36f", 0.0163, 0.1662, 0.3962]]}}, "values": {"formation_energy_eV_per_atom": -2.064, "energy_above_hull_meV_per_atom": 0, "cohesive_energy_eV_per_atom": 5.01, "band_gap_eV": 0.55, "gap_is_direct": false, "least_direct_gap_eV": 0.7, "density_g_per_cm3": 8.32, "volume_Å3_per_atom": 16.41, "magnetic_order": "none", "formation_energy_with_spin_orbit_eV_per_atom": -2.061, "band_gap_with_spin_orbit_eV": 0.46, "least_direct_gap_with_spin_orbit_eV": 0.56, "dimensions_of_bonding": 3, "is_polar": false, "nearest_neighbours_Å": {"Ir–O": 2.06, "Tl–O": 2.38, "Ba–O": 2.72}, "neighbours": {"Tl": "6 O at 2.38 Å [distorted TlO₆ trigonal prism]", "Ba": "8 O (2 at 2.72, 4 at 2.80 and 2 at 2.85 Å)", "Ir": "6 O at 2.06 Å [IrO₆ octahedron, angles 84 to 96°]", "O": "1 Ir at 2.06 Å, 1 Tl at 2.38 Å (Ir–O–Tl 88°) and 4 Ba (1 at 2.72, 2 at 2.80 and 1 at 2.85 Å)"}, "shortest_distances_of_other_pairs_Å": {"Tl–Ir": 3.09, "Ba–Ir": 3.38, "Tl–Ba": 3.65, "Ba–Ba": 3.82}, "lowest_mixture_of_other_formulas": [{"formula": "Ba5Ir2O10", "space_group": "Cmc2_1", "share_of_atoms": 0.773, "formation_energy_eV_per_atom": -2.192, "structure_is_by_analogy": true}, {"formula": "Tl2Ba2O3", "space_group": "I2_13", "share_of_atoms": 0.159, "formation_energy_eV_per_atom": -1.902, "structure_is_from": "our own calculations"}, {"formula": "Tl2O", "space_group": "R-3m", "share_of_atoms": 0.068, "formation_energy_eV_per_atom": -0.664, "structure_is_from": "the Materials Project"}], "energy_above_that_mixture_meV_per_atom": -23}, "notes_on_the_results": {"notes": ["With a gap as narrow as this crystal's, r²SCAN can put the wrong valley lowest, as it does in Ge.", "Through its 6 O, Tl shares faces with 2 Ir, edges with 9 Ba, and corners with 6 Ba. Through its 8 O, Ba shares faces with 4 Ba and 2 Ir, edges with 3 Tl and 4 Ba, and corners with 2 Tl, 4 Ba and 2 Ir. Through its 6 O, Ir shares faces with 2 Tl and 6 Ba, and corners with 6 Ba.", "The formation energy is relative to hcp Tl, bcc Ba, fcc Ir and O₂ molecules.", "The relaxed crystal is itself among the listed phases, one built by analogy with a form of NaBa₃IrO₆.", "No moments survive from a start with parallel spins.", "The band gap is indirect, from the zone-boundary point k = (0, 0.5, 1) to Γ. The least direct gap lies at Γ. Here k is in the reciprocal axes of the conventional cell.", "Spin–orbit coupling changes the gap by at most a third, and on average narrows the direct gaps by under a third of the least one, so the bands are taken not to be inverted by it.", "In our tests on compounds of Rh, Ir, Pd, Pt or Au with oxygen or a halogen, so narrow a gap in r²SCAN was typically 45 to 65% narrower than HSE06's, which may itself be too wide."]}, "run_times": {"relaxation_and_ground_state": ["The learned potential PET-MAD, first guess at the structure, which DFT may not use (22 atoms): 16 s on 4 vCPUs (AMD EPYC).", "r²SCAN single point, 4 runs (22 atoms): from 15 s (32 k-points) to 40 s (128 k-points) on 4 vCPUs (Intel Xeon), summing to 1.9 min.", "r²SCAN relaxation (22 atoms, 54 k-points, 6 steps): 12 s on 16 vCPUs (Intel Xeon).", "r²SCAN single point with band energies (22 atoms, 54 k-points, bands at 69 k-points): 29 s on 16 vCPUs (Intel Xeon).", "r²SCAN single point with band energies (22 atoms, 54 k-points, bands at 9 k-points): 35 s on 4 vCPUs (Intel Xeon).", "r²SCAN+SOC single point with band energies, 2 runs (22 atoms, 32 k-points): 31 s (bands at 10 k-points) and 51 s (with a search for the band edges over many further k-points) on 16 vCPUs (Intel Xeon).", "Together these used 44 vCPU-minutes."]}}